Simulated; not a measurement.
{"series": "recombinative desorption, as the crystal changes (reaction: CH₃* + H* → CH₄(g); face: (10-10); cover of the other sites: none; site: two top atoms that face each other across a trough)", "what_changes": "the crystal", "about": "These values are gathered from the members' own records, and the series may have further members that aren't given here. A pair of members is compared in the methods that have both. The methods disagree on it if two put it in opposite orders, each by more than any stated margin, and it's otherwise too close to tell if one is within that margin. Signs are counted likewise. A percentage is null where the mean size is within the margin. Agreement between methods doesn't show that they're right.", "quantities": [{"quantity": "the barrier from the lowest earlier minimum on the surface to the saddle, in eV", "methods_and_checks": ["Plane-wave PAW DFT on slabs in the DFT code, with no zero-point terms. A learned potential proposed the structures, r²SCAN+rVV10 converged them, and any other method is a single point on those. This sort of step missed our check against measurements. Against 6 measured barriers to the desorption of H₂ from Si, Ge and diamond, and of HCl and HBr from Ge, with zero-point terms added and the lowest of our mechanisms for each, r²SCAN+rVV10 was off by 0.33 eV on average (15% of their mean size), and too high in 4. On the same structures the error was 0.34 eV (15%) in HSE06-D3(BJ), 0.43 eV (19%) in rev-vdW-DF2, 0.49 eV (21%) in RPBE. Of 8 differences over 0.3 eV between those cases, r²SCAN+rVV10 had the right sign in 8, and was off by 0.63 eV (39%) on average. Most of the references rest on desorption peaks with an assumed prefactor, and are uncertain by about 15%. The largest misses, on diamond, are each for one mechanism. RPBE has no dispersion term, so can put a state that dispersion binds, as it does a large adsorbed molecule, far too high. The methods' agreement is therefore also counted without it."], "members": [{"member": "GaN, at two top atoms that face each other across a trough (Ga–CH₃ and N–H)", "r²SCAN+rVV10": 1.51, "HSE06-D3(BJ)": 1.58, "rev-vdW-DF2": 1.45, "RPBE": 1.51, "ωB97M-V": 1.74}, {"member": "InN, at two top atoms that face each other across a trough (In–CH₃ and N–H)", "r²SCAN+rVV10": 1.64, "HSE06-D3(BJ)": 1.73, "rev-vdW-DF2": 1.58, "RPBE": 1.66}], "agreement": {"margin": 0.03, "all methods but RPBE": {"on_each_member's_sign": {"agree": 2, "disagree": 0}, "on_each_pair's_order": {"agree": 1, "disagree": 0}}, "all methods": {"on_each_member's_sign": {"agree": 2, "disagree": 0}, "on_each_pair's_order": {"agree": 1, "disagree": 0}}, "HSE06-D3(BJ) against r²SCAN+rVV10": {"on_each_member's_sign": {"agree": 2, "disagree": 0}, "on_each_pair's_order": {"agree": 1, "disagree": 0}, "mean_difference": 0.08, "mean_absolute_difference_as_percent_of_the_mean_size": 5.1, "mean_absolute_difference_in_changes_between_members_as_percent_of_their_mean_size": 15.4}, "rev-vdW-DF2 against r²SCAN+rVV10": {"on_each_member's_sign": {"agree": 2, "disagree": 0}, "on_each_pair's_order": {"agree": 1, "disagree": 0}, "mean_difference": -0.06, "mean_absolute_difference_as_percent_of_the_mean_size": 3.8, "mean_absolute_difference_in_changes_between_members_as_percent_of_their_mean_size": 0.0}, "RPBE against r²SCAN+rVV10": {"on_each_member's_sign": {"agree": 2, "disagree": 0}, "on_each_pair's_order": {"agree": 1, "disagree": 0}, "mean_difference": 0.01, "mean_absolute_difference_as_percent_of_the_mean_size": 0.6, "mean_absolute_difference_in_changes_between_members_as_percent_of_their_mean_size": 15.4}}}, {"quantity": "the largest rise on the whole way from the reactants to the products, any desorption included, in eV", "methods_and_checks": ["Plane-wave PAW DFT on slabs in the DFT code, with no zero-point terms. A learned potential proposed the structures, r²SCAN+rVV10 converged them, and any other method is a single point on those. This sort of step missed our check against measurements. Against 6 measured barriers to the desorption of H₂ from Si, Ge and diamond, and of HCl and HBr from Ge, with zero-point terms added and the lowest of our mechanisms for each, r²SCAN+rVV10 was off by 0.33 eV on average (15% of their mean size), and too high in 4. On the same structures the error was 0.34 eV (15%) in HSE06-D3(BJ), 0.43 eV (19%) in rev-vdW-DF2, 0.49 eV (21%) in RPBE. Of 8 differences over 0.3 eV between those cases, r²SCAN+rVV10 had the right sign in 8, and was off by 0.63 eV (39%) on average. Most of the references rest on desorption peaks with an assumed prefactor, and are uncertain by about 15%. The largest misses, on diamond, are each for one mechanism. RPBE has no dispersion term, so can put a state that dispersion binds, as it does a large adsorbed molecule, far too high. The methods' agreement is therefore also counted without it."], "members": [{"member": "GaN, at two top atoms that face each other across a trough (Ga–CH₃ and N–H)", "r²SCAN+rVV10": 1.51, "HSE06-D3(BJ)": 1.58, "rev-vdW-DF2": 1.45, "RPBE": 1.51, "ωB97M-V": 1.74}, {"member": "InN, at two top atoms that face each other across a trough (In–CH₃ and N–H)", "r²SCAN+rVV10": 1.64, "HSE06-D3(BJ)": 1.73, "rev-vdW-DF2": 1.58, "RPBE": 1.66}], "agreement": {"margin": 0.03, "all methods but RPBE": {"on_each_member's_sign": {"agree": 2, "disagree": 0}, "on_each_pair's_order": {"agree": 1, "disagree": 0}}, "all methods": {"on_each_member's_sign": {"agree": 2, "disagree": 0}, "on_each_pair's_order": {"agree": 1, "disagree": 0}}, "HSE06-D3(BJ) against r²SCAN+rVV10": {"on_each_member's_sign": {"agree": 2, "disagree": 0}, "on_each_pair's_order": {"agree": 1, "disagree": 0}, "mean_difference": 0.08, "mean_absolute_difference_as_percent_of_the_mean_size": 5.1, "mean_absolute_difference_in_changes_between_members_as_percent_of_their_mean_size": 15.4}, "rev-vdW-DF2 against r²SCAN+rVV10": {"on_each_member's_sign": {"agree": 2, "disagree": 0}, "on_each_pair's_order": {"agree": 1, "disagree": 0}, "mean_difference": -0.06, "mean_absolute_difference_as_percent_of_the_mean_size": 3.8, "mean_absolute_difference_in_changes_between_members_as_percent_of_their_mean_size": 0.0}, "RPBE against r²SCAN+rVV10": {"on_each_member's_sign": {"agree": 2, "disagree": 0}, "on_each_pair's_order": {"agree": 1, "disagree": 0}, "mean_difference": 0.01, "mean_absolute_difference_as_percent_of_the_mean_size": 0.6, "mean_absolute_difference_in_changes_between_members_as_percent_of_their_mean_size": 15.4}}}, {"quantity": "the reaction energy, in eV", "methods_and_checks": ["Plane-wave PAW DFT on slabs in the DFT code, with no zero-point terms. A learned potential proposed the structures, r²SCAN+rVV10 converged them, and any other method is a single point on those. This sort of step missed our check against measurements. Against 6 measured barriers to the desorption of H₂ from Si, Ge and diamond, and of HCl and HBr from Ge, with zero-point terms added and the lowest of our mechanisms for each, r²SCAN+rVV10 was off by 0.33 eV on average (15% of their mean size), and too high in 4. On the same structures the error was 0.34 eV (15%) in HSE06-D3(BJ), 0.43 eV (19%) in rev-vdW-DF2, 0.49 eV (21%) in RPBE. Of 8 differences over 0.3 eV between those cases, r²SCAN+rVV10 had the right sign in 8, and was off by 0.63 eV (39%) on average. Most of the references rest on desorption peaks with an assumed prefactor, and are uncertain by about 15%. The largest misses, on diamond, are each for one mechanism. RPBE has no dispersion term, so can put a state that dispersion binds, as it does a large adsorbed molecule, far too high. The methods' agreement is therefore also counted without it."], "members": [{"member": "GaN, at two top atoms that face each other across a trough (Ga–CH₃ and N–H)", "r²SCAN+rVV10": 1.11, "HSE06-D3(BJ)": 1.18, "rev-vdW-DF2": 0.97, "RPBE": 0.57, "ωB97M-V": 1.18}, {"member": "InN, at two top atoms that face each other across a trough (In–CH₃ and N–H)", "r²SCAN+rVV10": 1.22, "HSE06-D3(BJ)": 1.31, "rev-vdW-DF2": 1.07, "RPBE": 0.74}], "agreement": {"margin": 0.03, "all methods but RPBE": {"on_each_member's_sign": {"agree": 2, "disagree": 0}, "on_each_pair's_order": {"agree": 1, "disagree": 0}}, "all methods": {"on_each_member's_sign": {"agree": 2, "disagree": 0}, "on_each_pair's_order": {"agree": 1, "disagree": 0}}, "HSE06-D3(BJ) against r²SCAN+rVV10": {"on_each_member's_sign": {"agree": 2, "disagree": 0}, "on_each_pair's_order": {"agree": 1, "disagree": 0}, "mean_difference": 0.08, "mean_absolute_difference_as_percent_of_the_mean_size": 6.9, "mean_absolute_difference_in_changes_between_members_as_percent_of_their_mean_size": 18.2}, "rev-vdW-DF2 against r²SCAN+rVV10": {"on_each_member's_sign": {"agree": 2, "disagree": 0}, "on_each_pair's_order": {"agree": 1, "disagree": 0}, "mean_difference": -0.145, "mean_absolute_difference_as_percent_of_the_mean_size": 12.4, "mean_absolute_difference_in_changes_between_members_as_percent_of_their_mean_size": 9.1}, "RPBE against r²SCAN+rVV10": {"on_each_member's_sign": {"agree": 2, "disagree": 0}, "on_each_pair's_order": {"agree": 1, "disagree": 0}, "mean_difference": -0.51, "mean_absolute_difference_as_percent_of_the_mean_size": 43.8, "mean_absolute_difference_in_changes_between_members_as_percent_of_their_mean_size": 54.5}}}]}